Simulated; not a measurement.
{"formula": "SnS2", "space_group": "R-3m", "property": "point defect", "of": {"defect": "interstitial Sn"}, "method": {"name": "r²SCAN+rVV10 supercell at one k-point, searched from several starting structures in PBEsol, corrected for its size, and set against HSE06's band edges", "program": "VASP 6.6.1, with our DFT code for the band edges and the permittivity, and pydefect 0.10.1 for the correction", "known_error": "This sort of defect wasn't checked systematically, but donors' levels deeper than 0.1 eV were 0.4 eV from measured ones on average, and anion vacancies' 0.6 eV; formation energies were 0.5 eV off for Schottky and Frenkel pairs, nearly all in halides, and a like calculation of neutral oxygen vacancies was 0.8 eV off."}, "notes": ["Charges from +4 to 0 were calculated, in a supercell of 63 atoms whose images lie 9.7 Å apart. There, at one mean-value k-point, away from Γ, VASP relaxed 22 defect structures with PBEsol, and then, with r²SCAN+rVV10, the best at each charge that the defect held. A relaxation stops, often at its first step in the second functional, once it is predicted to gain under 4 meV more in the first or 8 meV in the second, and that gain is counted. One that runs out of steps may have up to 50 meV left. The size correction (after Kumagai and Oba) uses a static permittivity of 5.6 to 16.9 by axis.", "Each charge's spin was chosen at a k-point that splits degenerate levels, and in PBEsol unless another came close there, so a higher one may be the true one. Only its likeliest places were calculated, so a lower one may have been missed. Only the nearest neighbours are listed, so longer bonds may be left out.", "The remaining notes are on the crystal's structure and ground state.", "The gap in r²SCAN+rVV10 is typically 20 to 30% too narrow, by our tests."], "caution": "Some of these results are doubtful; see the notes after them.", "structure": {"cell": {"a": 3.661, "c": 53.699}, "sites": [["Sn", "3a", 0, 0, 0], ["Sn", "6c", 0, 0, 0.4445], ["S", "6c", 0, 0, 0.1385], ["S", "6c", 0, 0, 0.2494], ["S", "6c", 0, 0, 0.3606]], "relaxed_in": "r²SCAN+rVV10", "starting_structure": "a calculated one from the Materials Cloud three-dimensional crystals database, as copied in the data set Massive Atomic Diversity"}, "values": {"host_band_gap_eV": 2.27, "stable_charges": [4, 2, 1], "further_charges_may_be_stable": true, "transition_levels": [{"charges": "+4/+2", "above_valence_band_eV": 1.6, "below_conduction_band_eV": 0.66}, {"charges": "+2/+1", "above_valence_band_eV": null, "below_conduction_band_eV": null}], "formation_energy_with_fermi_level_at_valence_band_top_eV": {"+4": -5.91, "+3": -4.17, "+2": -2.71, "+1": null}, "formation_energy_with_fermi_level_in_mid_gap_eV": -1.38, "growth_for_these_energies": {"favours_the_defect": "most", "chemical_potentials_from_elements_at_0_K_eV": {"Sn": -0.53}, "in_equilibrium_with": ["solid Sn₂S₃ from the Materials Project"]}, "opposite_growth": {"chemical_potentials_from_elements_at_0_K_eV": {"Sn": -1.56}, "in_equilibrium_with": ["elemental S"], "adds_to_formation_energy_eV": 1.03}, "capture_of_a_carrier": {"charge_before": 2, "captures": "hole", "zero_phonon_line_eV": 1.46, "relaxation_energy_eV": 0.4, "mean_phonon_energy_meV": 27, "huang_rhys_factor": 15.0, "classical_barrier_to_nonradiative_capture_eV": 0.7, "emission_peak_if_radiative_eV": 1.06, "emission_width_at_300_K_eV": 0.35}}, "ground_state": {"method": "r²SCAN+rVV10", "program": "our DFT code", "energy_above_hull_meV_per_atom": 0, "magnetic_order": "none"}, "notes_on_the_results": {"notes": ["Aligned by the mean electrostatic potential, HSE06's valence-band top lies 0.39 eV below r²SCAN+rVV10's, and its conduction-band bottom 0.19 eV above r²SCAN+rVV10's, whose gap is 1.69 eV with the supercell's settings. These values leave out spin–orbit coupling, which hardly changes the ground state's gap. Unless it is said below, a deep level stays put while those edges move, so its depth changes by that edge's shift.", "The level (+4/+2) takes more than one electron at once (negative U), and there the charge +3 lies 0.14 eV higher. The level (+2/+1) isn't settled: at a charge of +1, its electron might trap itself in so polar a crystal, and no distortion that would trap it was calculated. It isn't known whether the defect can turn negative.", "At a charge of +2, it has 6 S at 2.72 to 2.78 Å. At a charge of +4, it has 6 S at 2.57 to 2.61 Å.", "At a charge of 0 it or the atoms near it can rearrange, but the best such structure that was found misses being stable by 0.59 eV where it comes nearest: it has 6 S at 2.71 to 2.75 Å.", "From its element at 0 K, whatever else that would form, it costs 0.53 eV less.", "At a charge of +2 the defect can capture a hole from the valence-band top, which frees 1.46 eV. The atoms then move, by 2.3 amu^½ Å in mass-weighted distance, and give 0.40 eV to phonons, so the emission peaks at 1.06 eV. Of that relaxation, 0.22 eV is the correction for the cell's size, mostly for the ions' polarisation beyond it. The motion and its forces are only those within the cell. By the forces that set off that motion, the phonons' mean energy is 27 meV, and so the Huang–Rhys factor is 15. That makes the band 0.24 eV wide at half its height in the cold, and 0.35 eV at 300 K. The two states' parabolas cross 0.70 eV up, which is the classical barrier to capture without light. Any error in HSE06's gap passes into these energies. This capture is at the level (+3/+2), 1.46 eV above the valence-band top and 0.80 eV below the conduction-band bottom. That isn't among the levels above, since the state at a charge of +3 misses being stable by 0.14 eV where it comes nearest. In that state, with one unpaired electron, it has 6 S at 2.65 to 2.69 Å. Stiff modes rule the phonons' mean energy, so the Huang–Rhys factor is a lower bound. In our tests in GaN, this method's emission peaks were 0.15 to 0.9 eV too low.", "At a charge of +2 at least one starting structure didn't settle, or rearranged the whole cell, and is left out. Not every starting structure settled in the search for a distortion that traps an electron at a charge of +4, so a lower state at a charge of +3 may have been missed.", "These further numbers aren't settled. By r²SCAN+rVV10's own states, at +4, +3, +2, +1 and 0, (+1/0) lies 0.11 eV inside the conduction band, and (+2/+1) lies 0.22 eV inside the conduction band. A carrier in a wide orbital is counted from its band edge there, and moves with it from r²SCAN to HSE06. The energy of so spread an electron depends on the cell. At its one k-point, the perfect crystal's lowest empty level lies 0.24 eV above the conduction-band bottom.", "Whether a charge more negative than +1 is stable isn't known, since that turns on an energy that this method can't give.", "These numbers aren't settled, and are only for information. With the Fermi level at the valence-band top, the formation energy came out at −0.66 eV or less at a charge of +1 and 1.56 eV or less at 0. A bound isn't a run's energy, but that of the next charge with a weakly bound carrier added.", "With the Fermi level less than 1.48 eV above the valence-band top its energy is below zero, so it would form until it had pushed the Fermi level back."]}, "run_times": {"this_property": ["Our DFT code, r²SCAN single point, 2 runs (9 atoms): 4 s (49 k-points) and 8 s (200 k-points) on 4 vCPUs (AMD EPYC).", "Our DFT code, r²SCAN single point with band energies, 3 runs (9 atoms): from 6 s (49 k-points, bands at 28 k-points) to 8 s (49 k-points, bands at 39 k-points) on 4 vCPUs (AMD EPYC), summing to 21 s.", "Our DFT code, HSE06 single point with band energies (9 atoms, 49 k-points, bands at 2 k-points): 26 s on 16 vCPUs (AMD EPYC).", "Our DFT code, r²SCAN DFPT Γ-point phonons, permittivity and Born charges with their ground state (9 atoms, 100 k-points, further k-points of its own for the field's response): 23 s on 16 vCPUs (AMD EPYC).", "pydefect, finite-size charge corrections, 21 runs: 2 to 5 s each on 4 vCPUs, summing to 79 s.", "Its runs, timed or not, include those on the perfect crystal, and any on an element, but not those behind its hull of competing phases."]}}